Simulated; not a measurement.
{"material": "amorphous Si₅₆Al₃₅Zr₉ oxynitride with 34% N", "nominal_atomic_percent": {"Al": 13.67, "N": 20.72, "O": 40.22, "Si": 21.88, "Zr": 3.52}, "how_its_cells_were_made": "The learned potential PET-MAD-S 1.6 cooled 6 melts of about 99 atoms (starting temperature 3800 to 4100 K) at 84 to 90 K/ps, with its pressure corrected to DFT's, to 45% of their starting temperature, and then to 300 K in a few ps. VASP, in r²SCAN+rVV10 without spin, then relaxed each glass's atoms and volume at 0 K. Springs kept the hot anions from pairing. So fast a quench leaves more disorder than a real glass has, and the composition may really crystallise or unmix.", "cell": "Number 6 of 6. One cell's values scatter about the glass's.", "atoms_in_the_cell": {"Al": 13, "N": 21, "O": 40, "Si": 22, "Zr": 4}, "structure": {"method": "A learned potential's quench, last relaxed in r²SCAN+rVV10 by our DFT code.", "cubic_cell_side_angstrom": 10.652, "positions_angstrom": {"Al": [[1.75, 9.62, 0.83], [7.63, 4.34, 2.24], [4.02, 3.01, 2.66], [1.62, 2.54, 3.63], [3.82, 0.47, 2.08], [7.57, 1.92, 4.59], [3.86, 0.52, 8.39], [10.6, 7.74, 1.85], [7.2, 10.63, 6.26], [8.52, 9.04, 8.5], [9.1, 7.71, 5.63], [9.61, 1.29, 7.57], [0.38, 8.94, 7.24]], "N": [[9.21, 4.9, 1.7], [7.67, 3.8, 4.3], [3.88, 4.22, 1.29], [7.38, 0.67, 2.82], [6.14, 5.34, 2.65], [0.72, 1.82, 7.76], [9.23, 9.02, 1.8], [0.47, 3.02, 2.33], [2.57, 3.86, 9.11], [2.11, 5.44, 6.81], [3.76, 6.57, 8.72], [4.66, 9.9, 3.12], [6.59, 8.73, 2.0], [8.3, 2.18, 8.54], [4.94, 1.75, 1.41], [2.55, 6.76, 4.68], [0.12, 7.53, 6.05], [5.41, 1.73, 8.53], [10.23, 6.87, 0.31], [1.64, 8.37, 2.23], [8.8, 0.97, 5.74]], "O": [[9.21, 9.15, 4.7], [7.2, 10.45, 8.04], [5.39, 4.51, 9.63], [3.71, 6.66, 2.42], [4.3, 3.42, 6.65], [6.36, 1.68, 5.98], [0.67, 10.4, 5.91], [10.17, 0.45, 3.45], [8.19, 6.2, 5.34], [6.42, 6.7, 8.64], [10.19, 4.64, 4.31], [5.1, 3.3, 4.04], [0.83, 6.01, 2.61], [2.65, 3.98, 3.75], [7.86, 8.93, 10.08], [2.93, 1.61, 3.01], [7.7, 6.69, 0.62], [10.04, 7.96, 8.52], [1.29, 8.79, 10.03], [6.73, 4.0, 7.45], [5.1, 6.63, 0.43], [9.13, 4.19, 6.8], [3.5, 9.93, 0.76], [9.42, 1.13, 1.12], [2.19, 8.22, 7.21], [1.18, 6.21, 9.12], [7.93, 8.25, 6.92], [1.31, 2.12, 5.23], [8.64, 4.87, 9.45], [2.82, 1.42, 9.55], [6.94, 0.76, 10.59], [4.07, 9.46, 8.69], [0.46, 2.57, 10.29], [9.79, 10.19, 7.88], [5.49, 5.54, 5.32], [4.81, 7.97, 6.67], [6.64, 9.71, 4.9], [7.27, 2.98, 1.29], [3.03, 0.65, 6.86], [1.24, 0.58, 1.19]], "Si": [[5.65, 2.75, 7.13], [2.16, 6.99, 3.08], [7.87, 8.33, 0.92], [10.55, 4.59, 2.66], [8.99, 5.75, 0.22], [2.41, 5.42, 8.48], [0.4, 7.47, 9.68], [6.61, 1.54, 1.34], [9.09, 0.02, 2.26], [5.2, 6.09, 9.5], [1.63, 6.91, 6.07], [8.23, 3.86, 8.19], [1.57, 1.16, 6.45], [1.56, 2.47, 9.1], [8.88, 4.68, 5.25], [6.34, 9.86, 3.31], [4.75, 5.55, 1.68], [0.25, 1.86, 1.08], [3.71, 8.12, 7.89], [6.08, 4.57, 4.15], [6.99, 1.15, 9.02], [9.92, 10.55, 4.95]], "Zr": [[4.19, 3.08, 10.26], [6.4, 6.88, 6.7], [3.4, 4.77, 5.38], [4.54, 8.49, 1.69]]}}, "density": {"method": "The volume that VASP's r²SCAN+rVV10 gave after the learned potential's quench.", "known_error": "It was 4% from the measured density (root mean square) in 45 oxide glasses and dense films.", "g_per_cm3": 3.12}, "thermal_conductivity": {"method": "Calculated by the harmonic theory of Allen and Feldman, in r²SCAN+rVV10 without spin, by our plane-wave PAW DFT code. That relaxed the cell's atoms again at its volume, to 0.003 eV/Å, and found its force constants by perturbation theory, at 500 eV and Γ. They were interpolated to 4×4×4 wavevectors, with the long-ranged forces of the Born charges. A mode's diffusivity sums its couplings to the others by the heat flux, and we gave that sum's delta function a Gaussian's standard deviation of 1.6 meV, which is four spacings of the lower half of the modes. The modes have Bose–Einstein statistics, and the structure is frozen at every temperature. Anharmonicity, the long free paths of sound waves, any electrons' heat and a film's interfaces are left out.", "known_error": "It usually reads low, and it failed its check on films. For about 55 bulk oxide glasses at room temperature, it gave a median 0.8 of the measured value, and 0.65 to 1.1 for eight in ten. About a quarter of those were measured as diffusivities, which we multiplied by our own heat capacities. For 19 oxide and nitride films the median was 0.8 too, but that range was 0.5 to 1.6, and it predicted the changes between one laboratory's films no better than assuming none. In–Zn and In–Ga–Zn oxides read 0.45 to 0.75, and no oxide of Hf or Zr could be checked. Other temperatures are nearly unchecked, and the cold values can be much lower still, as Si₃N₄'s was at 100 K.", "at_300_k_w_per_m_k": 1.03, "along_x_y_and_z_at_300_k_w_per_m_k": [0.932, 1.06, 1.1], "by_temperature_w_per_m_k": {"100 K": 0.443, "150 K": 0.661, "200 K": 0.821, "250 K": 0.941, "300 K": 1.03, "400 K": 1.15, "500 K": 1.22, "600 K": 1.27}}, "dielectric_response": {"method": "Perturbation theory in r²SCAN+rVV10 by our DFT code, on a shifted 2×2×2 mesh, with the ions' part from the harmonic modes at Γ. One soft mode can dominate that part in a cell.", "known_error": "These weren't themselves checked against measurements. In 356 oxide cells both constants were a median 2% above those of a method in VASP, whose static constant erred by about 25% against measured oxides. That one was 1.6 to 1.8 times too high for five of nine films with much La or Zr, and only 0.4 to 0.6 of the four highest measured constants, those of Nb₂O₅, SrTa₂O₆, LaLuO₃ and a bismuth borate.", "electronic_dielectric_constant": 3.24, "static_dielectric_constant": 7.9, "mean_born_charges_e": {"Al": 2.79, "N": -2.25, "O": -1.94, "Si": 3.25, "Zr": 4.26}}, "run_times": ["r²SCAN+rVV10 relaxation, perturbation theory with a field and Allen–Feldman sums in our DFT code (100 atoms): 379 s on 16 vCPUs (AMD EPYC)."]}